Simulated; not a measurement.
{"step": "HCOOH* → HCOO* + H*", "covered_by": "acac*, 3 in the cell, or 1.8 a nm²", "abbreviations": {"acac": "acetylacetonate, C5H7O2"}, "face": "Mo(321)", "about": "Part of a network of reactions for the thermal atomic layer deposition of Mo on itself. The slab was cut from the crystal at rev-vdW-DF2's lattice (a = 3.149 Å), and is 8.2 Å thick, with its lowest 45% of atoms held. It has narrow (110) terraces, between close-packed steps. In rev-vdW-DF2's tests of this slab with Cl, CO and an adatom, a finer k-mesh than the energies' moved an energy of adsorption by up to 0.02 eV (0.9%), a wider cell (where the site was the same) by 0.010 eV (0.5%), and more held layers by 0.007 eV (0.4%), where the percentages are of those energies' mean size.", "method": "Plane-wave PAW DFT in our DFT code. rev-vdW-DF2 made the structures and vibrations, from starts that learned potentials proposed, and r²SCAN+rVV10, optB88-vdW and RPBE are single points on those structures. optB88-vdW is close kin to rev-vdW-DF2, so their agreement shows little. RPBE has no dispersion, so it binds large fragments too weakly, to the slab and to each other. A star marks what is adsorbed. Energies are electronic, with no zero-point energy unless they say so. PET-MAD ran with D3 dispersion. The slab is Mo99, with its lowest 45 atoms held, in a cell of 1.67 nm² by 27.5 Å, with a dipole correction. Its k-mesh is 2×2 shifted for structures and 2×2 shifted for energies, which are extrapolated from a Gaussian smearing of 0.2 eV. Each energy had a search for lower electronic states. rev-vdW-DF2's also tested for a magnet, and the other methods have spin only where it found one. In a bond or a structure the slab's atoms are marked (s) and the layer's (l), and z is from the slab's highest atom under the layer alone. Atoms count as bonded within 1.22 times the sum of their covalent radii plus 0.1 Å, and hollows of different stacking aren't told apart. Wavenumbers are with the slab held still, so by the reduced mass the stretch of a bond to one of its atoms is too low, by up to about half where that atom is much the lighter. The layer is held still too, so the stretch of a heavy atom's bond to one of its light atoms can be several times too low. The layer's copies are spectators, and whatever the equation names is added to them. Every structure has that same count, which stay whole on the slab but are arranged anew, and its energy is taken against the layer alone, as its own search arranged it, which needn't be the lowest way. What is added can squeeze the spectators into the rest of a small cell, which can cost more than on a wide face at this coverage. Only a metal atom that is added, bare or in a complex, may bond to spectators, and not if one of its ligands is their like. Any other bond to one counts as another species, and so as another step. Whether such a layer would form, or last at a process's temperature, isn't tested here. Each reactant and product is at its lowest found, in a cell of its own with the whole layer.", "the_layer_alone_in_rev-vdW-DF2": {"copies_by_their_bonds": {"C to 1 Mo; C to 2 Mo (×2); O to 2 Mo (×2)": 2, "O to 2 Mo (×2)": 1}}, "search": "The learned potential PET-MAD began 18 scans and 40 guesses with the bonds half made, tried tops in 64 further arrangements of the spectators, and refined the lowest. DFT tried 3 of its lowest paths, and a lower one may exist. Moves between sites, of the spectators too, are taken to be faster than the step.", "known_errors": ["Against 15 barriers of small molecules on Ru, Rh, Ir and NiAl, derived from measurements (three are those of functionals that match molecular beams, one of them RPBE), the mean absolute error was 0.41 eV (46% of the mean size) in rev-vdW-DF2, 0.50 (55%) in r²SCAN+rVV10, 0.35 (39%) in optB88-vdW and 0.16 (18%) in RPBE. On average rev-vdW-DF2 put the 7 from the gas 0.56 eV (77%) too low, the 5 splittings on the surface 0.29 eV (31%) too low and the 3 recombinations 0.28 eV (22%) too high. In rev-vdW-DF2, 29 differences between them of over 0.2 eV (0.87 on average) were 58% off, and 86% had the right sign. So rev-vdW-DF2 missed our pass mark (0.2 eV and 25%, with differences under 50% off and 85% right in sign). RPBE met it. Trends between faces are barely tested. No measured case had a halogen, a precursor or a large ligand, or was on Mo or a silicide.", "That check is of clean faces. Among spectators only two values were checked, water's binding among O on Ru and CO's barrier to burning among O on Rh (with 0.44 of a layer, against the measured 0.5), and the mean absolute error was 0.18 eV (20% of the mean size) in rev-vdW-DF2, 0.33 (37%) in r²SCAN+rVV10, 0.18 (21%) in optB88-vdW and 0.27 (30%) in RPBE. These are too few for a pass.", "A lower arrangement may exist. A fragment that is no step's reactant has seldom had such a start.", "Of 161 random states and tops on covered faces, a search twice as long from another seed found one lower by over 0.1 eV for 29 (18%), by 1.12 eV at most, and only a higher one for 25. It found one for 1 of the 2 that had none.", "In 14 random cases with no spin in the narrower cells, VASP's r²SCAN+rVV10 gave the saddles' heights over their two ends within 0.008 eV of this program's on average (1.0% of their mean size), and 0.04 eV at worst."], "outcome": "The top is a saddle that was converged on DFT's forces, with a negative curvature along its mode. DFT relaxations from its two sides gave the structures before and after it. Those could stop at 0.05 eV/Å, so either may be a shelf and no true minimum.", "top_above_the_reactants_eV": {"covered": {"rev-vdW-DF2": 0.45, "r²SCAN+rVV10": 0.5, "optB88-vdW": 0.56, "RPBE": 0.82, "range": "0.37 eV, 64% of their mean size (0.11 eV without RPBE)"}, "clean": {"rev-vdW-DF2": 0.6, "r²SCAN+rVV10": 0.63, "optB88-vdW": 0.69, "RPBE": 1.07}}, "top_above_the_free_molecule_eV": {"covered": {"rev-vdW-DF2": -1.31, "r²SCAN+rVV10": -1.58, "optB88-vdW": -1.23, "RPBE": -0.06, "range": "1.52 eV, 145% of their mean size (0.35 eV without RPBE)", "signs": "agree"}, "clean": {"rev-vdW-DF2": -1.16, "r²SCAN+rVV10": -1.42, "optB88-vdW": -1.07, "RPBE": 0.0}}, "top_above_the_products_eV": {"covered": {"rev-vdW-DF2": 2.08, "r²SCAN+rVV10": 2.3, "optB88-vdW": 2.02, "RPBE": 1.61, "range": "0.69 eV, 34% of their mean size (0.28 eV without RPBE)"}, "clean": {"rev-vdW-DF2": 2.0, "r²SCAN+rVV10": 2.12, "optB88-vdW": 2.18, "RPBE": 2.55}}, "reaction_energy_eV": {"covered": {"r²SCAN+rVV10": -1.8, "optB88-vdW": -1.46, "RPBE": -0.79, "signs": "agree"}, "clean": {"rev-vdW-DF2": -1.4, "r²SCAN+rVV10": -1.49, "optB88-vdW": -1.49, "RPBE": -1.48}}, "rise_of_the_top_from_the_clean_face_eV": {"rev-vdW-DF2": -0.14, "r²SCAN+rVV10": -0.15, "optB88-vdW": -0.15, "RPBE": -0.07, "range": "0.08 eV, 63% of their mean size (0.01 eV without RPBE)", "signs": "agree"}, "rates": {"about": "By transition-state theory, at kT/h over the highest in free energy of the top and the two sides, with no tunnelling, diffusion or count of equivalent paths. Where two fragments meet, a constant is per site, and is to be multiplied by both coverages. The adsorbate's atoms vibrate harmonically on a rigid slab, with imaginary modes and those under 50 cm⁻¹ raised to that, which understates the entropy of what is loosely bound. They leave out the layer's own vibrations and the entropy of its arrangements.", "°C": [200, 300, 400], "forward": {"rev-vdW-DF2_zero_point_change_to_the_top_eV": -0.21, "rev-vdW-DF2_prefactor_over_the_top_at_300_°C_per_s": "2.6e+12", "log10_rate_constant_per_s": {"rev-vdW-DF2": [9.8, 10.3, 10.7], "r²SCAN+rVV10": [9.3, 9.9, 10.4], "optB88-vdW": [8.7, 9.4, 9.9], "RPBE": [5.9, 7.1, 7.9], "range": [3.9, 3.2, 2.8], "range_without_RPBE": [1.1, 0.9, 0.8]}}, "backward": {"rev-vdW-DF2_zero_point_change_to_the_top_eV": -0.1, "rev-vdW-DF2_prefactor_over_the_top_at_300_°C_per_s": "1.3e+13", "log10_rate_constant_per_s": {"rev-vdW-DF2": [-8.1, -4.3, -1.7], "r²SCAN+rVV10": [-10.4, -6.2, -3.3], "optB88-vdW": [-7.4, -3.8, -1.2], "RPBE": [-3.0, -0.2, 1.9], "range": [7.4, 6.0, 5.2], "range_without_RPBE": [3.0, 2.4, 2.1]}}, "from_the_gas": {"about": "Of an ideal gas that is trapped at every collision, and then either leaves or takes this step, on 15 sites a nm². It assumes a free way to where the path begins, which may be a ready hole in the layer, so the real chance may be orders of magnitude lower.", "collisions_per_site_and_s_at_10_Pa": [12000.0, 11000.0, 10000.0], "log10_chance_per_collision_if_the_way_in_is_free": {"rev-vdW-DF2": [0.0, 0.0, 0.0], "r²SCAN+rVV10": [0.0, 0.0, 0.0], "optB88-vdW": [0.0, 0.0, 0.0], "RPBE": [-2.3, -2.6, -2.8], "range": [2.3, 2.6, 2.8], "range_without_RPBE": [0.0, 0.0, 0.0]}}}, "in_rev-vdW-DF2": {"apart": {"HCOOH*": "O to 1 Mo (×2); C to 2 Mo", "H*": "H to 2 Mo", "HCOO*": "O to 2 Mo (×2); C to 2 Mo"}, "along_the_path": {"before": {"eV_against_the_top_on_the_structures_mesh": -0.3, "parting_O4–H5_Å": 1.0, "bonded": "O to 3 Mo; C to 2 Mo; O to 1 Mo"}, "top": {"eV_against_the_top_on_the_structures_mesh": 0.0, "parting_O4–H5_Å": 1.3, "bonded": "O to 3 Mo; C to 3 Mo; O to 1 Mo; H to 2 Mo"}, "after": {"eV_against_the_top_on_the_structures_mesh": -1.14, "parting_O4–H5_Å": 2.47, "bonded": "O to 3 Mo; C to 3 Mo; O to 1 Mo; H to 3 Mo"}}, "at_the_top": {"bonds_to_the_slab_Å": {"O1–Mo(s)": [2.17, 2.19, 2.27], "C2–Mo(s)": [2.44, 2.52, 2.61], "O4–Mo(s)": [2.24], "H5–Mo(s)": [2.15, 2.15]}, "own_bonds_Å": {"O1–C2": 1.44, "C2–H3": 1.11, "C2–O4": 1.38}, "bader_charge_e": -1.29, "bader_charges_e": {"O1": -1.1, "C2": 0.64, "H3": 0.06, "O4": -1.03, "H5": 0.14}, "work_function_eV": {"the_layer_alone": 3.55, "with_it": 3.55}, "wavenumbers_cm-1": "1312i 171 199 245 294 323 375 596 664 689 998 1013 1097 1192 2906", "to_the_nearest_spectators_Å": ["H3–H(l) 2.01", "O1–O(l) 3.46", "O4–O(l) 3.87"], "structure_Å": "O1 0.00 0.00 0.61; C2 -0.70 1.25 0.67; H3 -1.57 1.14 1.35; O4 0.14 2.25 1.10; H5 1.17 2.10 0.32; Mo(s) -0.54 0.31 -1.58; Mo(s) -0.43 -2.01 -0.09; Mo(s) 2.02 -0.32 -0.15; Mo(s) -2.54 1.99 -0.89; Mo(s) -0.16 3.31 -0.85; Mo(s) 1.92 1.72 -1.66; H(l) -3.22 1.50 2.43; O(l) -1.36 -3.05 1.51; O(l) -1.03 5.91 1.52"}}, "notes": ["Some of the clean face's values are from a cell of another width."], "doubts": ["The barrier to getting through the layer from the gas has no estimate here, and may be what limits this step."], "run_times": ["a search for a fragment's layers with the learned potential PET-MAD (225 atoms): 10,186 s on 16 vCPUs (AMD EPYC).", "anneals by molecular dynamics, and relaxations with a learned potential, and not DFT (141 atoms): 88 s on one shared H100.", "relaxations with a learned potential, and not DFT (141 atoms): 3 s on one shared H100.", "rev-vdW-DF2 relaxation of a slab in our DFT code, 4 runs (141 atoms): 270 to 984 s each on 16 vCPUs (AMD EPYC).", "rev-vdW-DF2 single point on a slab in our DFT code, with a search for lower electronic states, 4 runs (141 to 146 atoms): 96 to 854 s each on 16 vCPUs (AMD EPYC, Intel Xeon).", "a search for a fragment's poses with the learned potential PET-MAD (104 atoms): 499 s on 16 vCPUs (Intel Xeon).", "a search for a step's saddles with the learned potential PET-MAD, 2 runs (104 to 146 atoms): 1,023 to 1,308 s each on 16 vCPUs (AMD EPYC).", "a search for a fragment's poses among spectators with the learned potential PET-MAD (146 atoms): 525 s on 16 vCPUs (AMD EPYC).", "rev-vdW-DF2 search for a saddle and its ends in our DFT code, with the learned potential PET-MAD choosing the steps (146 atoms): 5,755 s on 16 vCPUs (Intel Xeon).", "r²SCAN+rVV10 single point on a slab in our DFT code, with a search for lower electronic states, 2 runs (141 to 146 atoms): 263 to 347 s each on 16 vCPUs (AMD EPYC).", "optB88-vdW single point on a slab in our DFT code, with a search for lower electronic states, 2 runs (141 to 146 atoms): 124 to 267 s each on 16 vCPUs (AMD EPYC, Intel Xeon).", "RPBE single point on a slab in our DFT code, with a search for lower electronic states, 2 runs (141 to 146 atoms): 74 to 81 s each on 16 vCPUs (AMD EPYC).", "rev-vdW-DF2 force constants of an adsorbate by finite differences in our DFT code (146 atoms): 912 s on 16 vCPUs (AMD EPYC)."]}